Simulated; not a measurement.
{"formula": "W2Mo6Cr", "space_group": "P-3m1", "property": "orbital make-up of the electronic states", "method": {"name": "r²SCAN, with Löwdin's projections of the states", "program": "our DFT code", "known_error": "In our tests on 61 crystals, our DFT code and VASP agreed within 0.05 eV on a centre and 1 point on a share nine times in ten, but another choice of orbitals often changes a share by 10 to 60% of itself, and typically moves a centre by 0.1 eV, or by 0.3 for an early metal's d and 0.7 for a metal's p."}, "notes": ["Our DFT code projects the states on free atoms' orbitals, made orthogonal by Löwdin's method, and our own script averages over energy, so counts and shares are approximate.", "A shell's centre is the mean energy of the middle 80% of its filled states, over all its element's atoms, and its marks are the means around their 10% and 90% points. Its count includes its share of the bonds, so a formally empty shell has one too.", "Energies are from the Fermi level, and states are counted down to −17 eV. A shell may have gaps between its marks, so its centre is a mean and needn't be a level. Weight in a distant band can pull a mark far out, and the centre too.", "Densities of states are of both spins, and are converged to about 5%, except beside narrow peaks and in dips. Those at the Fermi level are averaged over about 0.1 eV, so beside a steep edge they take in its tail.", "The rest of the states lies in shells that aren't named, such as most elements' outer s, or in no orbital, as between the atoms. Most metals' empty p shells aren't projected on, so their neighbours' counts and shares take in part of that weight.", "These states are calculated without spin–orbit coupling, which would split W 5d.", "The remaining notes are on the crystal's structure and ground state.", "r²SCAN puts the magnetic metals Cr, Fe and Co too low in energy beside many of their compounds, so one that has been made can seem unstable, most of all where that element is among its competing phases.", "r²SCAN can give a metal moments that are too large, or that the real one lacks, and can choose the wrong order."], "structure": {"cell": {"a": 4.428, "c": 8.135}, "sites": [["W", "2d", "1/3", "2/3", 0.4427], ["Mo", "2c", 0, 0, 0.3306], ["Mo", "2d", "1/3", "2/3", 0.1087], ["Mo", "2d", "1/3", "2/3", 0.7824], ["Cr", "1a", 0, 0, 0]], "relaxed_in": "r²SCAN", "starting_structure": "a calculated one from the Alexandria database"}, "values": {"filled_shells": {"W 5d": {"electrons_per_atom": 4.9, "centre_eV": -3.09, "lower_mark_eV": -5.0, "upper_mark_eV": -1.2}, "Mo 4d": {"electrons_per_atom": 5.2, "centre_eV": -2.95, "lower_mark_eV": -4.9, "upper_mark_eV": -1.1}, "Cr 3d": {"electrons_per_atom": 5.0, "centre_eV": -2.23, "lower_mark_eV": -4.0, "upper_mark_eV": -0.7}}, "states_at_the_fermi_level_per_eV_per_atom": 0.51, "mean_states_per_eV_per_atom_in_ranges_from_the_fermi_level": {"−1.5 to 0 eV": 0.65, "−0.3 to 0 eV": 0.49, "0 to 0.3 eV": 0.48, "0 to 1.5 eV": 0.93}, "shares_at_the_fermi_level_percent": {"Mo 4d": 57, "W 5d": 17, "Cr 3d": 13, "the rest": 13}, "states_at_the_fermi_level_per_eV_per_atom_of_its_element": {"W 5d": 0.39, "Mo 4d": 0.44, "Cr 3d": 0.59}}, "ground_state": {"method": "r²SCAN", "program": "our DFT code", "energy_above_hull_meV_per_atom": 66, "magnetic_order": "antiferromagnetic"}, "notes_on_the_results": {"notes": ["Within 1.5 eV of the Fermi level the density of states, per eV and atom and averaged over about 0.1 eV, is highest (1.31) at the lower end of that range. Within 1.5 eV of the Fermi level it is lowest (0.45) at +0.15 eV."]}, "run_times": {"this_property": ["Our DFT code, r²SCAN single point with density of states (18 atoms, 243 k-points, 1,156-point k-mesh for the density of states, spin-polarised): 34 s on 16 vCPUs (AMD EPYC)."]}}